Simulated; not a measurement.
{"formula": "In5Ga2Bi5", "space_group": "C2/m", "property": "orbital make-up of the electronic states", "method": {"name": "r²SCAN+rVV10, with Löwdin's projections of the states", "program": "our DFT code", "known_error": "In our tests on 61 crystals, our DFT code and VASP agreed within 0.05 eV on a centre and 1 point on a share nine times in ten, but another choice of orbitals often changes a share by 10 to 60% of itself, and typically moves a centre by 0.1 eV, or by 0.3 for an early metal's d and 0.7 for a metal's p."}, "notes": ["Our DFT code projects the states on free atoms' orbitals, made orthogonal by Löwdin's method, and our own script averages over energy, so counts and shares are approximate.", "A shell's centre is the mean energy of the middle 80% of its filled states, over all its element's atoms, and its marks are the means around their 10% and 90% points. Its count includes its share of the bonds, so a formally empty shell has one too.", "Energies are from the Fermi level, and states are counted down to −17 eV. A shell may have gaps between its marks, so its centre is a mean and needn't be a level. Weight in a distant band can pull a mark far out, and the centre too.", "Densities of states are of both spins, and are converged to about 5%, except beside narrow peaks and in dips. Those at the Fermi level are averaged over about 0.1 eV, so beside a steep edge they take in its tail.", "The rest of the states lies in shells that aren't named, such as most elements' outer s, or in no orbital, as between the atoms.", "These states are calculated without spin–orbit coupling, which would split Bi 6p and In 5p."], "caution": "The crystal's structure or ground state is in some doubt; see the notes after the results.", "values": {"filled_shells": {"In 5s": {"electrons_per_atom": 1.4, "centre_eV": -4.68, "lower_mark_eV": -7.8, "upper_mark_eV": -1.0}, "In 5p": {"electrons_per_atom": 1.7, "centre_eV": null, "lower_mark_eV": null, "upper_mark_eV": -0.7}, "Ga 4s": {"electrons_per_atom": 1.4, "centre_eV": -5.49, "lower_mark_eV": -9.0, "upper_mark_eV": -1.4}, "Ga 4p": {"electrons_per_atom": 1.8, "centre_eV": null, "lower_mark_eV": null, "upper_mark_eV": -0.6}, "Bi 6s": {"electrons_per_atom": 1.8, "centre_eV": -10.69, "lower_mark_eV": -12.2, "upper_mark_eV": -4.7}, "Bi 6p": {"electrons_per_atom": 3.0, "centre_eV": -2.77, "lower_mark_eV": -6.5, "upper_mark_eV": -0.6}}, "states_at_the_fermi_level_per_eV_per_atom": 0.42, "mean_states_per_eV_per_atom_in_ranges_from_the_fermi_level": {"−1.5 to 0 eV": 0.5, "−0.3 to 0 eV": 0.41, "0 to 0.3 eV": 0.42, "0 to 1.5 eV": 0.47}, "shares_at_the_fermi_level_percent": {"Bi 6p": 42, "In 5p": 25, "In 5s": 12, "Ga 4p": 11, "Ga 4s": 4, "Bi 6s": 3, "the rest": 2}, "states_at_the_fermi_level_per_eV_per_atom_of_its_element": {"In 5s": 0.12, "In 5p": 0.25, "Ga 4s": 0.11, "Ga 4p": 0.29, "Bi 6s": 0.035, "Bi 6p": 0.42}}, "structure": {"cell": {"a": 9.268, "b": 5.696, "c": 12.965, "beta": 91.61}, "sites": [["In", "2a", 0, 0, 0], ["In", "4i", 0.1684, 0, 0.7949], ["In", "4i", 0.1626, 0, 0.5502], ["Ga", "4i", 0.4584, 0, 0.7301], ["Bi", "2d", 0, 0.5, 0.5], ["Bi", "4i", 0.1412, 0, 0.2967], ["Bi", "4i", 0.3439, 0, 0.0947]], "relaxed_in": "r²SCAN+rVV10", "starting_structure": "a calculated one from the Alexandria database"}, "ground_state": {"method": "r²SCAN+rVV10", "program": "our DFT code", "energy_above_hull_meV_per_atom": 122, "magnetic_order": "none"}, "notes_on_the_results": {"notes": ["Part of In 5p lies far down, among the s bands, which pull its lower mark down to −11.1 eV, and can pull its centre too, which comes out at −3.90 eV, so neither is given as a value.", "Part of Ga 4p lies far down, among the s bands, which pull its lower mark down to −11.1 eV, and can pull its centre too, which comes out at −3.68 eV, so neither is given as a value.", "Within 1.5 eV of the Fermi level the density of states, per eV and atom and averaged over about 0.1 eV, is highest (0.57) at −0.90 eV. Within 1.5 eV of the Fermi level it is lowest (0.39) at −0.05 eV.", "The remaining notes are on the crystal's structure and ground state.", "Started from a learned potential's guess instead, DFT relaxes the crystal into another form, with space group C2/m and 28.53 Å³ per atom, which is 21 meV per atom lower, and which the energy above the hull doesn't count."]}, "run_times": {"this_property": ["Our DFT code, r²SCAN+rVV10 single point with density of states (12 atoms, 192 k-points, 980-point k-mesh for the density of states): 91 s on 16 vCPUs (Intel Xeon)."]}}